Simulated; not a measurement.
{"formula": "CsLaCdBr6", "space_group": "P-31c", "property": "spin–orbit splittings at the band edges", "method": {"name": "r²SCAN with spin–orbit coupling", "program": "dft", "known_error": "In our tests on 11 semiconductors with no atom heavier than tellurium, r²SCAN's split-off energies were typically 5% under the measured ones (in Carrier and Wei, arXiv:cond-mat/0403409), while its gaps are usually too narrow, and its spin splittings have had only one test against measurement (Sakano et al., arXiv:1205.3005)."}, "notes": ["The bands, and so the gap, were made self-consistent with spin–orbit coupling, with no atom moved.", "The crystal has an inversion, which with time reversal keeps every level twofold, so no band's spins are split.", "The remaining notes are on the crystal's structure and ground state.", "The gap of a halide in r²SCAN+rVV10 is typically 25 to 35% too narrow, by our tests."], "values": {"r²SCAN_gap_without_the_coupling_eV": 4.02, "r²SCAN_gap_with_the_coupling_eV": 3.91, "valence_top_at": "Γ", "conduction_bottom_at": "Γ", "valence_spin_splitting_meV": 0, "valence_spin_splitting_coefficient_α_eV_Å": 0, "conduction_spin_splitting_meV": 0, "conduction_spin_splitting_coefficient_α_eV_Å": 0}, "structure": {"cell": {"a": 7.43, "c": 15.386}, "sites": [["Cs", "2b", 0, 0, 0], ["La", "2c", "1/3", "2/3", 0.25], ["Cd", "2d", "2/3", "1/3", 0.25], ["Br", "12i", 0.0164, 0.3865, 0.6414]], "relaxed_in": "r²SCAN+rVV10", "starting_structure": "a calculated one from the Alexandria database"}, "ground_state": {"method": "r²SCAN+rVV10", "program": "dft", "energy_above_hull_meV_per_atom": 84, "magnetic_order": "none"}, "notes_on_the_results": {"notes": ["Without the coupling, neither edge is a threefold level that lies clear of the other bands, so no split-off energy is given."]}, "run_times": {"this_property": ["r²SCAN single point, 2 runs (18 atoms): 13 s (18 k-points) and 21 s (75 k-points) on 4 vCPUs (Intel Xeon).", "r²SCAN single point with band energies (18 atoms, 18 k-points, bands at 30 k-points): 16 s on 16 vCPUs (Intel Xeon).", "r²SCAN single point with band energies (18 atoms, 18 k-points, bands at 7 k-points): 17 s on 4 vCPUs (Intel Xeon).", "r²SCAN+SOC single point with band energies (18 atoms, 18 k-points, with a search for the band edges over many further k-points): 40 s on 16 vCPUs (Intel Xeon).", "Together these used 18 vCPU-minutes."]}}